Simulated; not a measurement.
{"formula": "Na2Ba6Cr2Ru2O17", "space_group": "P6_3/mmc", "property": "effective masses", "method": {"name": "r²SCAN without spin–orbit coupling or phonons, as the bare bands' conductivity masses, averaged over each edge's carriers at 300 K", "program": "The DFT code and BoltzTraP2 26.3.1"}, "notes": ["A carrier's mass is the harmonic mean over directions.", "The distance to the next band is the least at one k-point, among the states within 0.1 eV of the edge.", "The masses are averaged over magnetic domains.", "The moments are held in their order, which a real crystal may have lost at 300 K. Another order, even of nearly the same energy, can halve or double a heavy mass.", "Values are capped at 50 mₑ. A heavier mass is only rough, and the interpolation's noise can make it far too light.", "The remaining notes are on the crystal's structure and ground state.", "r²SCAN can choose the wrong magnetic order, or give one to a crystal that really has none."], "caution": "Some of these results are doubtful; see the notes after them.", "structure": {"cell": {"a": 5.836, "c": 29.645}, "sites": [["Na", "4e", 0, 0, 0.1244], ["Ba", "2a", 0, 0, 0], ["Ba", "2b", 0, 0, 0.25], ["Ba", "4f", "1/3", "2/3", 0.0928], ["Ba", "4f", "1/3", "2/3", 0.6789], ["Cr", "4f", "1/3", "2/3", 0.5523], ["Ru", "4f", "1/3", "2/3", 0.2046], ["O", "4f", "1/3", "2/3", 0.0042], ["O", "6h", 0.4875, -0.025, 0.25], ["O", "12k", 0.1774, 0.3548, 0.1702], ["O", "12k", 0.1764, 0.3528, 0.5732]], "relaxed_in": "r²SCAN", "starting_structure": "a measured one from the Crystallography Open Database"}, "values": {"electron_mass_mₑ": 11, "electron_masses_by_direction_mₑ": {"in the ab plane": 7.7, "along c": "over 50"}, "electron_density_of_states_mass_mₑ": 6.6, "effective_density_of_conduction_states_at_300_K_per_cm3": 4.3e+20, "distance_to_the_next_conduction_band_of_its_spin_eV": 0.0, "hole_mass_mₑ": 15, "hole_masses_by_direction_mₑ": {"in the ab plane": 9.7, "along c": "over 50"}, "hole_density_of_states_mass_mₑ": 9.9, "effective_density_of_valence_states_at_300_K_per_cm3": 7.8e+20, "distance_to_the_next_valence_band_of_its_spin_eV": 0.0}, "ground_state": {"method": "r²SCAN", "program": "dft", "energy_above_hull_meV_per_atom": 0, "magnetic_order": "antiferromagnetic"}, "notes_on_the_results": {"notes": ["Electrons: 7.70 mₑ in the ab plane and 190 along c, with a harmonic mean of 11.3. Their density-of-states mass, with all bands and valleys, is 6.60 mₑ. At the edge's own wavevector, the next band of its spin lies 0.01 eV higher. Among the states within 0.1 eV of the edge, that vertical distance falls to zero.", "Holes: 9.69 mₑ in the ab plane and 31000 along c, with a harmonic mean of 14.5. Their density-of-states mass, with all bands and valleys, is 9.92 mₑ. Two bands of one spin meet at the edge, to within 5 meV.", "The gap of these bands, 0.37 eV, is well under HSE06's, 2.32, but HSE06 can overstate the gaps of such compounds, so either may be the nearer.", "The real crystal may be a metal, without these band edges.", "The magnetic cell is twice as large as the crystal's primitive cell. That folds the bands, so the next band can be the same one, brought from another wavevector.", "The remaining notes are on the crystal's structure and ground state.", "In its magnetic order, a distortion shifts atoms by up to 0.05 Å, which is averaged out in the structure that is given.", "Without a U, the gap in r²SCAN of a compound with moments on an open d shell can be several times too narrow.", "The ground state leaves out spin–orbit coupling, which is strong on Ru, and can change or remove the moments, and with them the order and any gap."], "on_the_method": {"known_error": "We have no test on magnets or on bands as narrow as its electrons' and holes', whose masses depend strongly on the functional, and whose real carriers often hop as small polarons."}}, "run_times": {"this_property": ["r²SCAN single point with band energies, 7 runs (116 atoms, 48 k-points, spin-polarised): from 3.0 min (bands at 12 k-points) to 35 min (bands at 160 k-points) on 16 vCPUs, summing to 1.9 h.", "BoltzTraP2, band interpolation and Boltzmann transport (116 atoms, 40 bands, 46 irreducible k-points): 5 s on 4 vCPUs (AMD EPYC).", "Together these used 30 vCPU-hours."]}}